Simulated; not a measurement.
{"layers_of": "C", "formula": "C", "series": "Only the coverage changes.", "face": "η₂-CuAl(001)", "about": "Part of a network of reactions for the thermal atomic layer deposition of CuAl on itself. The slab was cut from the crystal at rev-vdW-DF2's lattice (a = 12.064, b = 4.085, c = 6.914 Å), and is 11.3 Å thick, with its lowest 70% of atoms held and Al and Cu outermost. That cell is monoclinic, with β = 124.9°. In rev-vdW-DF2 it had the lowest surface energy of 43 endings of 6 low-index faces that aren't polar, each in its smallest cell, at chemical potentials midway between those of the film's equilibria with its two neighbouring solids. In rev-vdW-DF2's tests of this slab with Cl, CO and an adatom, a finer k-mesh than the energies' moved an energy of adsorption by up to 0.02 eV (1.6%), a wider cell (where the site was the same) by 0.01 eV (1.1%), and more held layers by 0.05 eV (3.6%), where the percentages are of those energies' mean size. The film is taken to be this form of the crystal, though it may grow in another, or be amorphous.", "method": "Plane-wave PAW DFT in our DFT code. rev-vdW-DF2 made the structures and vibrations, from starts that learned potentials proposed, and r²SCAN+rVV10, optB88-vdW and RPBE are single points on those structures. optB88-vdW is close kin to rev-vdW-DF2, so their agreement shows little. RPBE has no dispersion, so it binds large fragments too weakly, to the slab and to each other. A star marks what is adsorbed. Energies are electronic, with no zero-point energy unless they say so. PET-MAD ran with D3 dispersion. The slab is Al60Cu55, with its lowest 80 atoms held, in a cell of 1.23 nm² by 25 Å, with a dipole correction. Its k-mesh is 2×2 shifted for structures and 3×3 shifted for energies, which are extrapolated from a Gaussian smearing of 0.2 eV. Each energy had a search for lower electronic states. rev-vdW-DF2's also tested for a magnet, and the other methods have spin only where it found one. Each layer is the lowest that was found with every copy whole and touching the slab, and with no atom of the slab over about 1.8 Å from its site. It has to repeat with the cell, so an order that doesn't fit is missed. Copies may not come within bonding distance, of about 1.25 single bonds, except by metal, Si or B atoms, or as bare P. Nothing here tests a layer against breaking up, or against a compound of the film.", "known_errors": ["Against 9 binding energies of H, O and small molecules on Ru, Rh and Ir, derived from measurements, the mean absolute error was 0.33 eV (29% of the mean size) in rev-vdW-DF2, 0.49 (43%) in r²SCAN+rVV10, 0.33 (29%) in optB88-vdW and 0.29 (25%) in RPBE. In rev-vdW-DF2, all of them were too strong. RPBE's error is mostly that of NH₃ and two alkanes, which it binds too weakly or not at all. In rev-vdW-DF2, 7 differences between them of over 0.2 eV (0.61 on average) were 25% off, and 100% had the right sign. So rev-vdW-DF2 missed our pass mark (0.2 eV and 25%, with differences under 50% off and 85% right in sign). Trends between faces are barely tested. No measured case had a halogen, a precursor or a large ligand, or was on Mo or a compound.", "Against the 7 densest layers seen in vacuum on Ru and Rh, the mean absolute error was 0.10 of a layer (17% of the mean size) in rev-vdW-DF2, 0.14 (23%) in r²SCAN+rVV10, 0.10 (17%) in optB88-vdW and 0.08 (14%) in RPBE. Ours end where one more molecule binds by under 30 kT, partly at assumed temperatures, and Cl's and Br's were 56% and 31% too dense in rev-vdW-DF2, though slow sticking may limit the measured ones. Against 2 measured falls of binding with coverage on Ru, the mean absolute error was 0.18 eV (41% of the mean size) in rev-vdW-DF2, 0.15 (34%) in r²SCAN+rVV10, 0.18 (40%) in optB88-vdW and 0.07 (16%) in RPBE. So rev-vdW-DF2 met our pass mark (20% in the layers, and 0.2 eV and 50% in the falls). No measured case was of a large ligand, or on Mo or a compound.", "For 42 random fragments and faces, a search twice as long from another seed differed by 0.010 eV a copy on average over 216 counts (4% of their mean change with coverage), and 0.24 at worst, where no atom of the slab had moved by over 0.8 Å. Where one had, it was 0.037 eV a copy on average over 69 counts (11% of their mean change with coverage), and 0.23 at worst.", "In 54 random cases with no spin in the narrower cells, VASP's r²SCAN+rVV10 gave the changes in a copy's mean energy with coverage within 0.011 eV of this program's on average (2.4% of their mean size), and 0.05 eV at worst."], "search": "At each count the learned potential PET-MAD began 64 to 112 relaxations, of ordered and random arrangements and of changes to the lowest. Another learned potential also ranked the lowest, with short anneals. DFT relaxed up to 4 of each count, and a lower one may exist.", "reaction": "CH4(g) → C* + 2 H2(g)", "how_to_read": "A further copy's energy is the mean for those added since the row before. Structures have z from the clean slab's highest atom. Only the last listed copy vibrates, with everything else still, and it needn't be a typical one.", "clean_face_in_rev-vdW-DF2": {"sides_Å": [[11.86, 0.0], [-5.73, 10.39]], "repeats_of_its_smallest_cell": 5, "work_function_eV": 4.09, "highest_atoms_Å": "Cu -0.30 7.53 -1.24; Cu -3.82 9.61 -1.24; Cu 3.22 5.45 -1.24; Cu 6.74 3.37 -1.24; Cu 10.25 1.30 -1.24; Cu 7.70 0.99 -1.13; Cu 4.18 3.06 -1.13; Cu 5.49 9.30 -1.13; Cu -2.85 7.22 -1.13; Cu 0.66 5.14 -1.13; Al -1.62 9.31 -0.19; Al 0.59 1.00 -0.19; Al 1.90 7.24 -0.19; Al 5.42 5.16 -0.19; Al 8.94 3.08 -0.19; Cu 0.84 9.46 -0.05; Cu 3.05 1.15 -0.05; Cu 4.36 7.38 -0.05; Cu 7.88 5.30 -0.05; Cu -0.47 3.23 -0.05; Al 5.52 1.32 0.00; Al 2.00 3.39 0.00; Al 3.31 9.63 0.00; Al 6.83 7.55 0.00; Al -1.51 5.47 0.00"}, "layers": [{"copies": 1, "per_nm²": 0.8, "each_further_copy_eV": {"rev-vdW-DF2": 2.4, "r²SCAN+rVV10": 2.75, "optB88-vdW": 2.29, "RPBE": 2.64, "range": "0.46 eV, 18% of their mean size (0.46 eV without RPBE)", "signs": "agree"}, "in_rev-vdW-DF2": {"copies_by_their_bonds": {"C to 3 Al and 2 Cu": 1}, "bonds_to_the_slab_Å": {"C–Al": "2.04 to 2.06", "C–Cu": "2.12 to 2.16"}, "mean_bader_charge_e": -2.18, "work_function_eV": 4.25, "largest_move_of_a_slab_atom_Å": 0.56, "the_last_copy's_wavenumbers_cm-1": "384 468 522", "structure_Å": "C 6.80 3.49 0.64"}}, {"copies": 3, "per_nm²": 2.4, "mean_of_all_copies_eV": {"rev-vdW-DF2": 2.41, "r²SCAN+rVV10": 2.69, "optB88-vdW": 2.3, "RPBE": 2.7}, "in_rev-vdW-DF2": {"copies_by_their_bonds": {"C to 3 Al and 2 Cu": 3}, "bonds_to_the_slab_Å": {"C–Al": "2.01 to 2.07", "C–Cu": "1.93 to 2.13"}, "to_the_nearest_other_copy_Å": "3.03", "mean_bader_charge_e": -2.21, "work_function_eV": 4.36, "largest_move_of_a_slab_atom_Å": 1.21, "the_last_copy's_wavenumbers_cm-1": "378 460 610", "structure_Å": "C -0.19 7.69 0.66; C -3.09 6.82 0.58; C -3.72 9.78 0.66"}}, {"copies": 5, "per_nm²": 4.1, "mean_of_all_copies_eV": {"rev-vdW-DF2": 2.41, "r²SCAN+rVV10": 2.68, "optB88-vdW": 2.3, "RPBE": 2.67}, "in_rev-vdW-DF2": {"copies_by_their_bonds": {"C to 3 Al and 2 Cu": 5}, "bonds_to_the_slab_Å": {"C–Al": "1.98 to 2.09", "C–Cu": "1.94 to 2.12"}, "to_the_nearest_other_copy_Å": "3.06 to 3.08", "mean_bader_charge_e": -2.22, "work_function_eV": 4.45, "largest_move_of_a_slab_atom_Å": 1.27, "the_last_copy's_wavenumbers_cm-1": "366 525 648", "structure_Å": "C -0.23 7.74 0.69; C 10.51 1.32 0.64; C -3.15 6.77 0.54; C -3.79 9.75 0.70; C 7.49 0.70 0.66"}}, {"copies": 8, "per_nm²": 6.5, "mean_of_all_copies_eV": {"rev-vdW-DF2": 2.38, "r²SCAN+rVV10": 2.59, "optB88-vdW": 2.28, "RPBE": 2.68}, "in_rev-vdW-DF2": {"copies_by_their_bonds": {"C to 3 Al and 2 Cu": 8}, "bonds_to_the_slab_Å": {"C–Al": "2.01 to 2.08", "C–Cu": "1.91 to 2.09"}, "to_the_nearest_other_copy_Å": "3.05 to 3.11", "mean_bader_charge_e": -2.24, "work_function_eV": 4.39, "largest_move_of_a_slab_atom_Å": 1.27, "the_last_copy's_wavenumbers_cm-1": "380 523 621", "structure_Å": "C 7.58 0.62 0.64; C -3.14 6.80 0.74; C 10.50 1.52 0.64; C 5.30 8.90 0.77; C 0.34 4.78 0.63; C -3.62 9.87 0.73; C -0.20 7.78 0.73; C 3.25 5.70 0.67"}}, {"copies": 10, "per_nm²": 8.1, "mean_of_all_copies_eV": {"rev-vdW-DF2": 2.27, "r²SCAN+rVV10": 2.45, "optB88-vdW": 2.17, "RPBE": 2.57}, "in_rev-vdW-DF2": {"copies_by_their_bonds": {"C to 3 Al and 2 Cu": 10}, "bonds_to_the_slab_Å": {"C–Al": "2.02 to 2.06", "C–Cu": "1.92 to 2.07"}, "to_the_nearest_other_copy_Å": "3.07", "mean_bader_charge_e": -2.25, "work_function_eV": 4.34, "largest_move_of_a_slab_atom_Å": 1.24, "the_last_copy's_wavenumbers_cm-1": "394 544 653", "structure_Å": "C 7.48 0.61 0.74; C -3.08 6.84 0.74; C 10.40 1.54 0.71; C 5.27 8.92 0.74; C 0.44 4.76 0.74; C -3.67 9.85 0.71; C -0.15 7.77 0.71; C 3.36 5.69 0.71; C 6.88 3.62 0.71; C 3.96 2.69 0.74"}}, {"copies": 11, "per_nm²": 8.9, "mean_of_all_copies_eV": {"rev-vdW-DF2": 2.42, "r²SCAN+rVV10": 2.63, "optB88-vdW": 2.31, "RPBE": 2.8}, "in_rev-vdW-DF2": {"copies_by_their_bonds": {"C to 3 Al and 2 Cu": 5, "C to 3 Al and 1 Cu": 3, "C to 2 Al and 2 Cu": 2, "C to 4 Al and 2 Cu": 1}, "bonds_to_the_slab_Å": {"C–Al": "1.93 to 2.16", "C–Cu": "1.91 to 2.27"}, "to_the_nearest_other_copy_Å": "3.02 to 3.43", "copies_under_a_slab_atom": 2, "mean_bader_charge_e": -2.19, "work_function_eV": 4.29, "largest_move_of_a_slab_atom_Å": 1.61, "the_last_copy_is_bonded": "C to 2 Al and 2 Cu", "the_last_copy's_wavenumbers_cm-1": "321 605 721", "structure_Å": "C 6.20 -0.13 -0.32; C 3.27 1.65 -0.13; C 3.45 5.14 0.79; C 0.76 3.17 -0.87; C 3.44 8.41 1.01; C 0.45 -0.40 0.35; C 0.41 6.84 0.51; C -2.34 8.16 0.74; C 6.34 3.12 0.74; C 6.45 6.58 0.30; C -2.43 4.58 0.63"}}, {"copies": 13, "per_nm²": 10.6, "mean_of_all_copies_eV": {"rev-vdW-DF2": 2.58, "r²SCAN+rVV10": 2.81, "optB88-vdW": 2.49, "RPBE": 2.93}, "in_rev-vdW-DF2": {"copies_by_their_bonds": {"C to 3 Al and 2 Cu": 6, "C to 2 Al and 2 Cu": 2, "C to 4 Al and 1 Cu": 2, "C to 2 Al and 3 Cu": 1, "C to 3 Al and 3 Cu": 1, "C to 5 Al and 1 Cu": 1}, "bonds_to_the_slab_Å": {"C–Al": "1.94 to 2.30", "C–Cu": "1.90 to 2.26"}, "to_the_nearest_other_copy_Å": "2.69 to 3.53", "copies_under_a_slab_atom": 4, "mean_bader_charge_e": -2.11, "work_function_eV": 4.52, "largest_move_of_a_slab_atom_Å": 1.41, "the_last_copy_is_bonded": "C to 2 Al and 2 Cu", "the_last_copy's_wavenumbers_cm-1": "401 484 652", "structure_Å": "C -3.42 10.10 0.59; C 2.83 8.49 1.00; C 10.79 1.61 0.65; C -2.94 7.02 1.04; C 3.98 5.01 0.26; C 2.23 2.50 -0.87; C -0.15 8.02 0.70; C 5.97 0.44 -0.80; C 7.39 3.62 0.52; C -1.68 4.88 -1.08; C 0.68 5.10 1.06; C 6.50 5.62 -1.98; C 5.48 8.50 0.49"}}], "denser_layers": "With 14 in the cell, a copy sank to the depth of the slab's held atoms. So the slab is too thin for that and denser layers, and none is listed.", "unevenness": "In rev-vdW-DF2 these counts lie above patches of a thinner and a denser layer: 3 (0.41 eV a cell), 5 (0.67 eV a cell), 8 (0.85 eV a cell), 11 (0.31 eV a cell). Either the copies gather into islands, or the denser layer rebuilds the face, or the cell or the search missed a lower arrangement.", "doubts": ["Some of these results are doubtful; see the notes after them."], "notes_on_the_results": {"doubts": ["With 3, 5, 8, 10, 11, 13 in the cell, atoms of the slab move by up to 1.6 Å, which the listed structures don't show. So those energies include a lifting of atoms or a rebuilding of the face, which wasn't searched for itself. They can lie several eV a cell above the lowest, so no further copy's energy is listed between such a row and the next."]}, "run_times": ["a search for a fragment's layers with the learned potential PET-MAD (135 atoms): 4,343 s on 16 vCPUs (AMD EPYC).", "anneals by molecular dynamics, and relaxations with a learned potential, and not DFT, 9 runs (116 to 130 atoms): 106 to 138 s each on one shared H100.", "relaxations with a learned potential, and not DFT, 9 runs (116 to 130 atoms): 1 to 4 s each on one shared H100.", "rev-vdW-DF2 relaxation of a slab in our DFT code, 30 runs (115 to 130 atoms): 52 to 701 s each on 16 vCPUs (AMD EPYC, Intel Xeon).", "rev-vdW-DF2 single point on a slab in our DFT code, with a search for lower electronic states, 10 runs (115 to 129 atoms): 31 to 1,030 s each on 16 vCPUs (AMD EPYC, Intel Xeon).", "r²SCAN+rVV10 single point on a slab in our DFT code, with a search for lower electronic states, 9 runs (115 to 129 atoms): 149 to 564 s each on 16 vCPUs (AMD EPYC, Intel Xeon).", "optB88-vdW single point on a slab in our DFT code, with a search for lower electronic states, 9 runs (115 to 129 atoms): 45 to 216 s each on 16 vCPUs (AMD EPYC, Intel Xeon).", "RPBE single point on a slab in our DFT code, with a search for lower electronic states, 9 runs (115 to 129 atoms): 48 to 213 s each on 16 vCPUs (AMD EPYC, Intel Xeon).", "rev-vdW-DF2 force constants of an adsorbate by finite differences in our DFT code, 8 runs (116 to 129 atoms): 105 to 281 s each on 16 vCPUs (AMD EPYC, Intel Xeon)."]}